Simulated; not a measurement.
{"formula": "LaIr3Si7", "space_group": "R-3c", "property": "surface energy and band edges", "of": {"face": "(1 0 -1 1)", "terminations": ["Si, with IrSi at 0.64 Å beneath it as cut", "Si, with IrSi at 0.69 Å beneath it as cut"]}, "method": {"name": "r²SCAN on a slab, with HSE06 for the band edges that are marked so", "program": "dft", "known_error": "In our tests on ten faces, ionisation energies were on average 0.4 eV off in HSE06 and 0.8 in r²SCAN, and up to 1.1 and 1.7 too low (MgO), and seven faces' affinities 0.3 and 0.4 eV off on average, and up to 0.9 and 1.2; the surface energy is untested."}, "notes": ["The band edges given are the crystal's own.", "Broken Si–Si bonds may be left dangling, and a face that rebonds can have a far lower energy and other band edges.", "The surface stress is rough: in our test on one face of a metal, it went from 0.8 to 1.9 N/m with the mesh and the thickness.", "The cut isn't flat, but goes round some atoms.", "The slab's two sides differ, so its energy and stress are their means, and any pair of numbers is in the order of the terminations.", "The slab is bare and stoichiometric. A learned potential (PET-OMat) chose its cut and starting positions, from which r²SCAN relaxed it, with its middle held. A reconstruction may have been missed.", "The values leave out spin–orbit coupling.", "The remaining notes are on the crystal's structure and ground state.", "In an intermetallic compound, boride, carbide or silicide of a transition metal, the gap in r²SCAN can be too wide as well as too narrow."], "caution": "Some of these results are doubtful; see the notes after them.", "values": {"mean_surface_energy_J_per_m2": 1.57, "ionisation_energy_eV": [4.32, 3.7], "electron_affinity_eV": [4.04, 3.42], "ionisation_energy_hse06_eV": [4.33, 3.72], "electron_affinity_hse06_eV": [3.82, 3.22], "work_function_eV": [4.52, 3.89], "mean_tensile_surface_stress_averaged_over_directions_N_per_m": 1.1, "outer_atoms_move_out_from_slab_middle_A": [{"Si": -0.31}, {"Si": -0.85}]}, "structure": {"cell": {"a": 7.682, "c": 20.334}, "sites": [["La", "6b", 0, 0, 0], ["Ir", "18e", 0.3172, 0, 0.25], ["Si", "6a", 0, 0, 0.25], ["Si", "36f", 0.0111, 0.1991, 0.1382]], "relaxed_in": "r²SCAN", "starting_structure": "a calculated one from the Alexandria database", "slab": {"atoms": 66, "thickness_A": 19.0, "surface_cell": {"a": 7.68, "b": 8.1, "gamma": 118.3}}}, "ground_state": {"method": "r²SCAN", "program": "dft", "energy_above_hull_meV_per_atom": 25, "magnetic_order": "none"}, "notes_on_the_results": {"notes": ["Relaxing forms new Ir–Si bonds of 2.65 Å in place of severed ones.", "It moves Si atoms by up to 1.1 Å, so the values are of a face that has rearranged, and may no longer end as it was cut.", "The slab has no gap, because its faces have states of their own or charge passes between them. Moments or a larger reconstruction could open a gap and lower the energy.", "In the slab's middle the Fermi level lies 0.2 eV under the crystal's gap. In a thick crystal, charge would pass between the face and the inside and bend the bands, so the ionisation energy and the affinity may be too low by about as much.", "The band edges in HSE06 rest on its gap for the crystal, of 0.51 eV. In our tests on eight semiconductors of Ru or Ir, HSE06's gaps were 0.3 eV wider than measured on average, and r²SCAN's were the nearer in six.", "HSE06 was run on a mesh that is coarse for a slab with no gap, so its band edges are less sure.", "The cut breaks 12.8 Ir–Si (2.44 to 2.55 Å), 11.0 La–Si (3.18 to 3.24 Å) and 7.3 Si–Si (2.58 Å) bonds per nm², besides 5.5 La–Ir (3.12 Å) contacts, for the two new faces together.", "Another cut of this face, which the learned potential puts about as low or lower, wasn't calculated to the end or failed a check."]}, "run_times": {"this_property": ["The learned potential PET-OMat, first guess at the structure, which DFT may not use (22 atoms): 8 s on 4 vCPUs (Intel Xeon).", "The learned potential PET-OMat, screening and relaxations of candidate slabs, 3 runs (at most 128 atoms): from 95 s (1 face) to 7.3 min (14 faces) on 16 vCPUs (AMD EPYC), summing to 11 min.", "r²SCAN single point, 30 runs: from 16 s (44 atoms, 9 k-points, cell with vacuum) to 12 min (132 atoms, 35 k-points, cell with vacuum) on 16 vCPUs, summing to 96 min.", "r²SCAN single point, 2 runs (22 atoms): 15 s (80 k-points) and 49 s (96 k-points) on 4 vCPUs (Intel Xeon).", "r²SCAN relaxation in a fixed cell, 17 runs (cell with vacuum): from 15 s (44 atoms, 9 k-points, 6 steps) to 8.9 min (132 atoms, 15 k-points, 8 steps) on 16 vCPUs, summing to 42 min.", "HSE06 single point with band energies (22 atoms, 4×4×4 k-mesh, bands at 2 k-points): 87 s on 16 vCPUs (Intel Xeon).", "r²SCAN single point with band energies (22 atoms, 4×4×4 k-mesh, bands at 1 k-point): 17 s on 4 vCPUs (Intel Xeon).", "HSE06 single point, 5 runs (cell with vacuum): from 2.5 min (44 atoms, 9 k-points) to 14 min (88 atoms, 6 k-points) on 16 vCPUs (Intel Xeon), summing to 38 min.", "Together these used 50 vCPU-hours.", "These runs were for 6 cuts of its faces together."]}}